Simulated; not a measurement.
{"formula": "TlBa4SbO8", "space_group": "Cmmm", "property": "Bader charges", "method": {"name": "r²SCAN, with Bader's analysis of the density", "program": "our DFT code", "known_error": "In our tests on over 100 crystals, our DFT code's and VASP's mean charges of an element differed by 0.01 e in the median, and by about 0.3 e at most, in perchlorates, where our DFT code's match a calculation with all the electrons."}, "notes": ["Sites are numbered by element in the order of the structure's list, and are given only where an element's atoms differ by 0.05 e or more.", "A Bader charge is not an oxidation state: in a salt it's usually smaller, and in an alloy it also counts how the atoms share the space.", "Our own script averages the atoms' charges, and gives any maximum of the density on a bond between two like atoms of a non-metal or metalloid to those atoms.", "The values leave out spin–orbit coupling.", "The remaining notes are on the crystal's structure and ground state.", "The gap in r²SCAN is typically 20 to 30% too narrow, by our tests."], "structure": {"cell": {"a": 6.05, "b": 13.126, "c": 6.068}, "sites": [["Tl", "2a", 0, 0, 0], ["Ba", "4i", 0, 0.3567, 0], ["Ba", "4j", 0, 0.1448, 0.5], ["Sb", "2c", 0.5, 0, 0.5], ["O", "4i", 0, 0.1628, 0], ["O", "4j", 0, 0.3454, 0.5], ["O", "8o", 0.268, 0, 0.27]], "relaxed_in": "r²SCAN", "starting_structure": "a calculated one, made by putting other elements into a structure from the Materials Project or the Crystallography Open Database and relaxing it with the learned potential PET-OMat"}, "values": {"mean_charges_e": {"Tl": 1.57, "Ba": 1.56, "Sb": 2.98, "O": -1.35}, "charges_of_unlike_sites_e": {"O1": -1.29, "O2": -1.4, "O3": -1.36}, "mean_basin_volumes_Å3": {"Tl": 14.5, "Ba": 24.5, "Sb": 8.8, "O": 15.0}}, "ground_state": {"method": "r²SCAN", "program": "our DFT code", "energy_above_hull_meV_per_atom": 0, "magnetic_order": "none"}, "run_times": {"this_property": ["Our DFT code, r²SCAN single point with Bader charges (14 atoms, 144 k-points): 31 s on 4 vCPUs (Intel Xeon)."]}}